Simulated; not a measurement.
{"formula": "FeRh2Cu", "space_group": "P4/mmm", "property": "altermagnetism and spin splitting", "method": {"name": "r²SCAN", "program": "dft", "known_error": "Its classing of a given order agreed with a second analysis for all 137 antiferromagnets in our tests, so it is as sure as the calculated order and structure."}, "notes": ["The remaining notes are on the crystal's structure and ground state.", "r²SCAN puts the magnetic metals Cr, Fe and Co too low in energy beside many of their compounds, so one that has been made can seem unstable, most of all where that element is among its competing phases.", "r²SCAN can give a metal moments that are too large, or that the real one lacks, and can choose the wrong order."], "caution": "The crystal's structure or ground state is in some doubt; see the notes after the results.", "values": {"is_altermagnet": false, "largest_spin_moment_within_a_sphere_μB": 3.39}, "structure": {"cell": {"a": 2.999, "c": 5.799}, "sites": [["Fe", "1a", 0, 0, 0], ["Rh", "2h", 0.5, 0.5, 0.2492], ["Cu", "1b", 0, 0, 0.5]], "relaxed_in": "r²SCAN", "starting_structure": "a calculated one from the Alexandria database"}, "ground_state": {"method": "r²SCAN", "program": "dft", "energy_above_hull_meV_per_atom": 44, "magnetic_order": "antiferromagnetic"}, "notes_on_the_results": {"notes": ["In the calculated order, spins are parallel out to 4.24 Å, and opposed in half of the Fe–Fe pairs at 5.80 Å and in none at 6.00 Å. The real crystal's pattern can be another.", "It isn't an altermagnet, since a translation takes one spin's atoms to the other's, which makes the two spins' bands the same at every k-point. None of the orders that were searched is one.", "The remaining notes are on the crystal's structure and ground state.", "The ground state leaves out spin–orbit coupling, which is strong on Rh, and can change or remove the moments, and with them the order and any gap."]}}